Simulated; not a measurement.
{"formula": "YPd5Ag2", "space_group": "I4/mmm", "property": "relaxed structure and formation energy", "method": {"name": "r²SCAN", "program": "dft", "known_error": "On alloys and other crystals with few anions or none in our tests, it missed measured formation enthalpies by 0.05 eV per atom and volumes by 1.5% on average. Its competing phases and elements may have used any of our builds. Put on one zero, their energies agreed within 0.13 meV per atom in nine of ten, but about one magnetic run in fifty ended in another state."}, "notes": ["A learned potential took the relaxation's first steps, and DFT finished it. No distortion of lower symmetry was looked for, except any that an order of spins or orbitals brings, so the crystal may be unstable against one.", "The hull is built from a list of measured and predicted phases of these elements, in the same method. Most of those were relaxed by a learned potential and then loosely by DFT, which in a few left the potential's cell as it was.", "In our tests the cohesive energies of 22 transition metals missed by 0.4 eV per atom on average, and a compound carries its elements' errors in proportion.", "The states at the Fermi level are averaged over about 0.1 eV.", "A label such as Pd1 counts that element's sites, in the structure's order.", "The formation energy is relative to hcp Y (ferromagnetic in r²SCAN, unlike the real metal; the moments lower that metal by about 40 meV per Y atom), fcc Pd (ferromagnetic in r²SCAN, unlike the real metal; the moments lower that metal by about 10 meV per Pd atom) and fcc Ag.", "Our list of phases has no other structure of this formula, so none was compared."], "values": {"formation_energy_eV_per_atom": -0.472, "energy_above_hull_meV_per_atom": 8, "cohesive_energy_eV_per_atom": 4.27, "band_gap_eV": 0.0, "states_at_fermi_level_per_eV_per_atom": 0.33, "unenhanced_sommerfeld_coefficient_mJ_per_K2_per_mol_of_atoms": 0.78, "density_g_per_cm3": 10.43, "volume_Å3_per_atom": 16.65, "magnetic_order": "none", "dimensions_of_bonding": 3, "is_polar": false, "nearest_neighbours_Å": {"Pd–Ag": 2.81, "Pd–Pd": 2.87, "Y–Pd": 2.87}, "neighbours": {"Y": "12 Pd (8 at 2.87 and 4 at 2.91 Å) [cuboctahedron]", "Pd1": "8 Pd at 2.87 Å and 4 Y at 2.91 Å [cuboctahedron]", "Pd2": "4 Ag (2 at 2.81 and 2 at 2.83 Å), 2 Y at 2.87 Å and 6 Pd (2 at 2.87 and 4 at 2.91 Å) [cuboctahedron]", "Ag": "8 Pd (4 at 2.81 and 4 at 2.83 Å) and 4 Ag at 2.91 Å [cuboctahedron]"}, "shortest_distances_of_other_pairs_Å": {"Y–Ag": 3.94}, "lowest_mixture_of_other_formulas": [{"formula": "PdAg", "space_group": "R-3m", "share_of_atoms": 0.5, "formation_energy_eV_per_atom": -0.076, "structure_is_from": "the Materials Project"}, {"formula": "YPd3", "space_group": "Pm-3m", "share_of_atoms": 0.5, "formation_energy_eV_per_atom": -0.883, "structure_is_from": "the Materials Project"}], "energy_above_that_mixture_meV_per_atom": 8}, "structure": {"cell": {"a": 4.114, "c": 15.732}, "sites": [["Y", "2a", 0, 0, 0], ["Pd", "2b", 0, 0, 0.5], ["Pd", "8g", 0, 0.5, 0.1272], ["Ag", "4e", 0, 0, 0.2507]], "relaxed_in": "r²SCAN", "before_relaxation": {"source": "a calculated one from the Alexandria database", "space_group": "I4/mmm", "cell": {"a": 4.128, "c": 16.111}, "sites": [["Y", "2a", 0, 0, 0], ["Pd", "2b", 0, 0, 0.5], ["Pd", "8g", 0, 0.5, 0.1268], ["Ag", "4e", 0, 0, 0.2507]]}}, "notes_on_the_results": {"notes": ["No lower state came from starting with parallel spins."]}, "run_times": {"relaxation_and_ground_state": ["The learned potential PET-MAD, first guess at the structure, which DFT may not use (8 atoms): 13 s on 4 vCPUs (AMD EPYC).", "r²SCAN single point, 5 runs (8 atoms): from 8 s (64 k-points, spin-polarised) to 16 s (800 k-points) on 4 vCPUs (AMD EPYC), summing to 53 s.", "r²SCAN relaxation (8 atoms, 400 k-points, 6 steps): 10 s on 16 vCPUs (AMD EPYC).", "r²SCAN single point with band energies (8 atoms, 400 k-points, bands at 172 k-points): 24 s on 4 vCPUs (AMD EPYC).", "Together these used 8.7 vCPU-minutes."]}}